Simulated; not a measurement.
{"material": "amorphous Si₀.₈Al₀.₂N₁.₂₇ on 4H-SiC", "family": "amorphous insulators on GaN and silicon carbide", "design": {"channel": "4H-SiC", "host": "Si", "guest": "Al", "share": 0.2, "nitrogen": 1}, "what": "one periodic stack of amorphous Si₀.₈Al₀.₂N₁.₂₇ and 4H-SiC(0001), with two interfaces", "formula": "Al12C120H24N84Si168", "method": "Quenched from the melt with the learned potential PET-MAD, and partly relaxed in r²SCAN with the channel's inner planes held. The barriers use this stack's line-up, HSE06 edges for the channel, and dielectric-dependent PBE0 edges for the vibrating glass. The channel is two mirrored halves, whose backs are capped with hydrogen and face each other across a gap.", "check_against_measurements": {"summary": "Barriers for holes were compared with 18 photoemission values from three groups, mostly of simple oxides on GaN. A change of insulator within one group's values was 0.63 eV off, against 1.03 eV for predicting no change, but among the metal oxides alone it was hardly better than predicting no change. Barriers for electrons failed the same check (1.6 eV off, no better than no change), and oxynitrides, the interface's own dipole and the other properties are unchecked.", "properties": {"barrier for holes": {"bar": "missed, with an error in a change of 0.63 eV, where 0.5 was allowed and predicting no change gives 1.03", "least_change_taken_as_resolved": "0.65 eV"}}, "failed": {"barrier for electrons": "an error in a change of 1.63 eV, against a bar of 0.50 and 1.60 for predicting no change"}}, "known_limit": "Against 12 measured cases on GaN and SiC, ten of this method's conduction edges were within about 0.8 eV, as often high as low. MgO's was about 3 eV too low, and that of an oxide of Al and Ti 1.5 eV too high. So a change in the barrier for electrons between insulators was no better than predicting none.", "caveats": ["By our own rule, a cell is partly crystallised if its cations' strongest Bragg peak is over half a perfect crystal's. Glassy ones have 0.15 to 0.4 of it, and some lie between.", "The hybrid's gaps of these glasses can miss those of real films by about 2 eV either way. Silica's is 9.9 eV against a measured 8.9 (Afanas'ev and Stesmans, 2000), and MgO's barriers on GaN are 2.3 eV for holes and 0.1 for electrons, against a measured 1.2 and 2.8 (Supardan and colleagues, 2019)."], "quench_ps": 13.8, "partly_crystallised": false, "strongest_bragg_peak_of_the_cations": 0.32, "barriers_ev": {"electrons": 1.209, "holes": 0.557}, "r2scan_gap_at_one_k_point_ev": 0.926, "largest_force_left_ev_angstrom": 0.195, "structure_from_learned_potential": {"lattice_angstrom": [[9.228, 5.328, 0.0], [-9.228, 5.328, 0.0], [0.0, 0.0, 46.884]], "sites_fractional": [["Si", 0.989, 0.4922, 0.5853], ["Si", 0.1682, 0.8333, 0.5885], ["Si", 0.0067, 0.0078, 0.5872], ["Si", 0.1605, 0.3316, 0.5854], ["Si", 0.3323, 0.6672, 0.5857], ["Si", 0.3286, 0.1702, 0.5847], ["Si", 0.4976, 0.5031, 0.5838], ["Si", 0.6667, 0.8334, 0.5846], ["Si", 0.498, 0.9985, 0.5855], ["Si", 0.6564, 0.3325, 0.5832], ["Si", 0.8389, 0.667, 0.5869], ["Si", 0.8283, 0.1638, 0.5841], ["C", 0.1623, 0.6643, 0.573], ["C", 0.3314, 0.0007, 0.5727], ["C", 0.1662, 0.17, 0.5699], ["C", 0.3288, 0.5002, 0.5714], ["C", 0.4987, 0.8331, 0.5702], ["C", 0.4932, 0.3339, 0.5698], ["C", 0.6696, 0.6678, 0.5718], ["C", 0.8346, 0.9994, 0.5714], ["C", 0.6619, 0.1662, 0.571], ["C", 0.8282, 0.4984, 0.5702], ["C", 0.0033, 0.8362, 0.5734], ["C", 0.9961, 0.3313, 0.5706], ["Si", 0.1658, 0.6665, 0.5321], ["Si", 0.3327, 0.9996, 0.5319], ["Si", 0.1661, 0.1668, 0.5308], ["Si", 0.3321, 0.5, 0.5313], ["Si", 0.4997, 0.8333, 0.531], ["Si", 0.4985, 0.3334, 0.5305], ["Si", 0.6677, 0.667, 0.5315], ["Si", 0.8342, 0.9997, 0.5313], ["Si", 0.6657, 0.1662, 0.531], ["Si", 0.8327, 0.5, 0.5309], ["Si", 0.0009, 0.8342, 0.5323], ["Si", 0.9995, 0.3331, 0.531], ["C", 0.1667, 0.5, 0.5175], ["C", 0.3333, 0.8333, 0.5175], ["C", 0.1667, 1.0, 0.5175], ["C", 0.3333, 0.3333, 0.5175], ["C", 0.5, 0.6667, 0.5175], ["C", 0.5, 0.1667, 0.5175], ["C", 0.6667, 0.5, 0.5175], ["C", 0.8333, 0.8333, 0.5175], ["C", 0.6667, 1.0, 0.5175], ["C", 0.8333, 0.3333, 0.5175], ["C", 0.0, 0.6667, 0.5175], ["C", 0.0, 0.1667, 0.5175], ["Si", 0.1667, 0.5, 0.4771], ["Si", 0.3333, 0.8333, 0.4771], ["Si", 0.1667, 1.0, 0.4771], ["Si", 0.3333, 0.3333, 0.4771], ["Si", 0.5, 0.6667, 0.4771], ["Si", 0.5, 0.1667, 0.4771], ["Si", 0.6667, 0.5, 0.4771], ["Si", 0.8333, 0.8333, 0.4771], ["Si", 0.6667, 1.0, 0.4771], ["Si", 0.8333, 0.3333, 0.4771], ["Si", 0.0, 0.6667, 0.4771], ["Si", 0.0, 0.1667, 0.4771], ["C", 0.1667, 0.6667, 0.4637], ["C", 0.3333, 0.0, 0.4637], ["C", 0.1667, 0.1667, 0.4637], ["C", 0.3333, 0.5, 0.4637], ["C", 0.5, 0.8333, 0.4637], ["C", 0.5, 0.3333, 0.4637], ["C", 0.6667, 0.6667, 0.4637], ["C", 0.8333, 0.0, 0.4637], ["C", 0.6667, 0.1667, 0.4637], ["C", 0.8333, 0.5, 0.4637], ["C", 0.0, 0.8333, 0.4637], ["C", 0.0, 0.3333, 0.4637], ["Si", 0.1667, 0.6667, 0.4234], ["Si", 0.3333, 0.0, 0.4234], ["Si", 0.1667, 0.1667, 0.4234], ["Si", 0.3333, 0.5, 0.4234], ["Si", 0.5, 0.8333, 0.4234], ["Si", 0.5, 0.3333, 0.4234], ["Si", 0.6667, 0.6667, 0.4234], ["Si", 0.8333, 0.0, 0.4234], ["Si", 0.6667, 0.1667, 0.4234], ["Si", 0.8333, 0.5, 0.4234], ["Si", 0.0, 0.8333, 0.4234], ["Si", 0.0, 0.3333, 0.4234], ["C", 1.0, 0.5, 0.4101], ["C", 0.1667, 0.8333, 0.4101], ["C", 0.0, 0.0, 0.4101], ["C", 0.1667, 0.3333, 0.4101], ["C", 0.3333, 0.6667, 0.4101], ["C", 0.3333, 0.1667, 0.4101], ["C", 0.5, 0.5, 0.4101], ["C", 0.6667, 0.8333, 0.4101], ["C", 0.5, 1.0, 0.4101], ["C", 0.6667, 0.3333, 0.4101], ["C", 0.8333, 0.6667, 0.4101], ["C", 0.8333, 0.1667, 0.4101], ["Si", 1.0, 0.5, 0.3697], ["Si", 0.1667, 0.8333, 0.3697], ["Si", 0.0, 0.0, 0.3697], ["Si", 0.1667, 0.3333, 0.3697], ["Si", 0.3333, 0.6667, 0.3697], ["Si", 0.3333, 0.1667, 0.3697], ["Si", 0.5, 0.5, 0.3697], ["Si", 0.6667, 0.8333, 0.3697], ["Si", 0.5, 1.0, 0.3697], ["Si", 0.6667, 0.3333, 0.3697], ["Si", 0.8333, 0.6667, 0.3697], ["Si", 0.8333, 0.1667, 0.3697], ["C", 0.1667, 0.6667, 0.3562], ["C", 0.3333, 0.0, 0.3562], ["C", 0.1667, 0.1667, 0.3562], ["C", 0.3333, 0.5, 0.3562], ["C", 0.5, 0.8333, 0.3562], ["C", 0.5, 0.3333, 0.3562], ["C", 0.6667, 0.6667, 0.3562], ["C", 0.8333, 0.0, 0.3562], ["C", 0.6667, 0.1667, 0.3562], ["C", 0.8333, 0.5, 0.3562], ["C", 0.0, 0.8333, 0.3562], ["C", 0.0, 0.3333, 0.3562], ["H", 0.1667, 0.6667, 0.3334], ["H", 0.3333, 0.0, 0.3334], ["H", 0.1667, 0.1667, 0.3334], ["H", 0.3333, 0.5, 0.3334], ["H", 0.5, 0.8333, 0.3334], ["H", 0.5, 0.3333, 0.3334], ["H", 0.6667, 0.6667, 0.3334], ["H", 0.8333, 0.0, 0.3334], ["H", 0.6667, 0.1667, 0.3334], ["H", 0.8333, 0.5, 0.3334], ["H", 0.0, 0.8333, 0.3334], ["H", 0.0, 0.3333, 0.3334], ["Si", 0.0039, 0.5052, 0.0], ["Si", 0.1709, 0.8382, 0.9989], ["Si", 0.9991, 0.0053, 0.9987], ["Si", 0.1691, 0.3371, 0.9988], ["Si", 0.3368, 0.6703, 0.0003], ["Si", 0.3311, 0.1683, 0.999], ["Si", 0.4991, 0.5013, 0.0003], ["Si", 0.6671, 0.84, 0.9995], ["Si", 0.4988, 0.0044, 0.0012], ["Si", 0.6651, 0.338, 0.0016], ["Si", 0.8349, 0.6701, 0.9972], ["Si", 0.8365, 0.1727, 0.0005], ["C", 0.1699, 0.6715, 0.0133], ["C", 0.3339, 0.0045, 0.0138], ["C", 0.1675, 0.1715, 0.0128], ["C", 0.3332, 0.5024, 0.0128], ["C", 0.4997, 0.8369, 0.0137], ["C", 0.4971, 0.3351, 0.0141], ["C", 0.6679, 0.6705, 0.0122], ["C", 0.833, 0.0037, 0.0137], ["C", 0.6676, 0.1699, 0.0134], ["C", 0.8358, 0.505, 0.0132], ["C", 0.0011, 0.8362, 0.0114], ["C", 0.0035, 0.3371, 0.0133], ["Si", 0.1673, 0.6678, 0.0536], ["Si", 0.3332, 0.0008, 0.0538], ["Si", 0.1669, 0.1678, 0.0533], ["Si", 0.333, 0.4999, 0.0537], ["Si", 0.4998, 0.8338, 0.0539], ["Si", 0.4991, 0.3335, 0.0539], ["Si", 0.6676, 0.6675, 0.053], ["Si", 0.8333, 0.0005, 0.0536], ["Si", 0.6668, 0.167, 0.0539], ["Si", 0.8341, 0.5016, 0.0534], ["Si", 0.9997, 0.8333, 0.0527], ["Si", 0.001, 0.3336, 0.0537], ["C", 0.1667, 0.5, 0.067], ["C", 0.3333, 0.8333, 0.067], ["C", 0.1667, 1.0, 0.067], ["C", 0.3333, 0.3333, 0.067], ["C", 0.5, 0.6667, 0.067], ["C", 0.5, 0.1667, 0.067], ["C", 0.6667, 0.5, 0.067], ["C", 0.8333, 0.8333, 0.067], ["C", 0.6667, 1.0, 0.067], ["C", 0.8333, 0.3333, 0.067], ["C", 0.0, 0.6667, 0.067], ["C", 0.0, 0.1667, 0.067], ["Si", 0.1667, 0.5, 0.1074], ["Si", 0.3333, 0.8333, 0.1074], ["Si", 0.1667, 1.0, 0.1074], ["Si", 0.3333, 0.3333, 0.1074], ["Si", 0.5, 0.6667, 0.1074], ["Si", 0.5, 0.1667, 0.1074], ["Si", 0.6667, 0.5, 0.1074], ["Si", 0.8333, 0.8333, 0.1074], ["Si", 0.6667, 1.0, 0.1074], ["Si", 0.8333, 0.3333, 0.1074], ["Si", 0.0, 0.6667, 0.1074], ["Si", 0.0, 0.1667, 0.1074], ["C", 0.1667, 0.6667, 0.1209], ["C", 0.3333, 0.0, 0.1209], ["C", 0.1667, 0.1667, 0.1209], ["C", 0.3333, 0.5, 0.1209], ["C", 0.5, 0.8333, 0.1209], ["C", 0.5, 0.3333, 0.1209], ["C", 0.6667, 0.6667, 0.1209], ["C", 0.8333, 0.0, 0.1209], ["C", 0.6667, 0.1667, 0.1209], ["C", 0.8333, 0.5, 0.1209], ["C", 0.0, 0.8333, 0.1209], ["C", 0.0, 0.3333, 0.1209], ["Si", 0.1667, 0.6667, 0.1611], ["Si", 0.3333, 0.0, 0.1611], ["Si", 0.1667, 0.1667, 0.1611], ["Si", 0.3333, 0.5, 0.1611], ["Si", 0.5, 0.8333, 0.1611], ["Si", 0.5, 0.3333, 0.1611], ["Si", 0.6667, 0.6667, 0.1611], ["Si", 0.8333, 0.0, 0.1611], ["Si", 0.6667, 0.1667, 0.1611], ["Si", 0.8333, 0.5, 0.1611], ["Si", 0.0, 0.8333, 0.1611], ["Si", 0.0, 0.3333, 0.1611], ["C", 1.0, 0.5, 0.1744], ["C", 0.1667, 0.8333, 0.1744], ["C", 0.0, 0.0, 0.1744], ["C", 0.1667, 0.3333, 0.1744], ["C", 0.3333, 0.6667, 0.1744], ["C", 0.3333, 0.1667, 0.1744], ["C", 0.5, 0.5, 0.1744], ["C", 0.6667, 0.8333, 0.1744], ["C", 0.5, 1.0, 0.1744], ["C", 0.6667, 0.3333, 0.1744], ["C", 0.8333, 0.6667, 0.1744], ["C", 0.8333, 0.1667, 0.1744], ["Si", 1.0, 0.5, 0.2148], ["Si", 0.1667, 0.8333, 0.2148], ["Si", 0.0, 0.0, 0.2148], ["Si", 0.1667, 0.3333, 0.2148], ["Si", 0.3333, 0.6667, 0.2148], ["Si", 0.3333, 0.1667, 0.2148], ["Si", 0.5, 0.5, 0.2148], ["Si", 0.6667, 0.8333, 0.2148], ["Si", 0.5, 1.0, 0.2148], ["Si", 0.6667, 0.3333, 0.2148], ["Si", 0.8333, 0.6667, 0.2148], ["Si", 0.8333, 0.1667, 0.2148], ["C", 0.1667, 0.6667, 0.2283], ["C", 0.3333, 0.0, 0.2283], ["C", 0.1667, 0.1667, 0.2283], ["C", 0.3333, 0.5, 0.2283], ["C", 0.5, 0.8333, 0.2283], ["C", 0.5, 0.3333, 0.2283], ["C", 0.6667, 0.6667, 0.2283], ["C", 0.8333, 0.0, 0.2283], ["C", 0.6667, 0.1667, 0.2283], ["C", 0.8333, 0.5, 0.2283], ["C", 0.0, 0.8333, 0.2283], ["C", 0.0, 0.3333, 0.2283], ["H", 0.1667, 0.6667, 0.2511], ["H", 0.3333, 0.0, 0.2511], ["H", 0.1667, 0.1667, 0.2511], ["H", 0.3333, 0.5, 0.2511], ["H", 0.5, 0.8333, 0.2511], ["H", 0.5, 0.3333, 0.2511], ["H", 0.6667, 0.6667, 0.2511], ["H", 0.8333, 0.0, 0.2511], ["H", 0.6667, 0.1667, 0.2511], ["H", 0.8333, 0.5, 0.2511], ["H", 0.0, 0.8333, 0.2511], ["H", 0.0, 0.3333, 0.2511], ["N", 0.5296, 0.02, 0.7596], ["Al", 0.6019, 0.5746, 0.8232], ["Si", 0.0428, 0.5243, 0.8999], ["N", 0.3098, 0.1439, 0.9624], ["Al", 0.8302, 0.0081, 0.9473], ["Si", 0.6456, 0.481, 0.9514], ["Si", 0.3999, 0.3941, 0.7899], ["N", 0.1041, 0.6309, 0.6732], ["N", 0.382, 0.7152, 0.8611], ["N", 0.9108, 0.9882, 0.7133], ["N", 0.0286, 0.5074, 0.964], ["N", 0.1957, 0.8411, 0.9624], ["Si", 0.636, 0.3859, 0.6885], ["N", 0.7478, 0.7559, 0.8104], ["N", 0.8646, 0.926, 0.8574], ["N", 0.4937, 0.5102, 0.6205], ["Al", 0.0787, 0.2814, 0.6998], ["N", 0.9201, 0.5441, 0.7169], ["Si", 0.3788, 0.6917, 0.8974], ["N", 0.0891, 0.0604, 0.761], ["Si", 0.2288, 0.9665, 0.8322], ["Si", 0.0019, 0.3509, 0.9488], ["Si", 0.0405, 0.5512, 0.7985], ["Si", 0.9518, 0.4835, 0.6839], ["N", 0.6985, 0.3573, 0.8627], ["N", 0.6974, 0.4974, 0.9162], ["Al", 0.9668, 0.304, 0.6365], ["Si", 0.1408, 0.1521, 0.6316], ["Si", 0.4982, 0.0201, 0.9006], ["Si", 0.6968, 0.3606, 0.7933], ["Si", 0.9328, 0.4383, 0.7444], ["N", 0.9461, 0.4517, 0.6207], ["N", 0.1985, 0.5716, 0.8085], ["N", 0.343, 0.0188, 0.9118], ["N", 0.9988, 0.6634, 0.9091], ["N", 0.6866, 0.9826, 0.8116], ["Si", 0.2044, 0.2301, 0.8393], ["Si", 0.5045, 0.667, 0.6346], ["N", 0.6772, 0.0071, 0.6701], ["N", 0.6209, 0.1975, 0.812], ["N", 0.0302, 0.5947, 0.7654], ["N", 0.5217, 0.6786, 0.6706], ["Si", 0.7562, 0.9711, 0.7287], ["Si", 0.6543, 0.1763, 0.7393], ["N", 0.6604, 0.8653, 0.9633], ["N", 0.3792, 0.8381, 0.6742], ["N", 0.863, 0.6513, 0.6225], ["N", 0.3577, 0.6739, 0.9617], ["N", 0.2524, 0.1079, 0.8544], ["Si", 0.8292, 0.6542, 0.7094], ["N", 0.5011, 0.9823, 0.6222], ["N", 0.0543, 0.3876, 0.7328], ["Si", 0.246, 0.4883, 0.7327], ["Si", 0.5361, 0.8363, 0.6837], ["Al", 0.1703, 0.6747, 0.9463], ["N", 0.2035, 0.8398, 0.8581], ["Si", 0.0476, 0.7165, 0.873], ["Si", 0.3447, 0.8314, 0.6373], ["N", 0.8899, 0.6856, 0.8532], ["Si", 0.9056, 0.8289, 0.8298], ["Si", 0.9729, 0.952, 0.6833], ["Al", 0.4688, 0.5014, 0.69], ["N", 0.1763, 0.3494, 0.9576], ["Si", 0.2853, 0.1225, 0.8912], ["N", 0.4113, 0.5529, 0.91], ["Si", 0.4272, 0.449, 0.8817], ["N", 0.3209, 0.1977, 0.6212], ["N", 0.2737, 0.234, 0.8047], ["N", 0.8075, 0.642, 0.9607], ["N", 0.3088, 0.6772, 0.7281], ["Al", 0.8282, 0.1966, 0.8951], ["N", 0.7823, 0.9116, 0.7604], ["N", 0.4949, 0.0056, 0.9621], ["N", 0.5793, 0.5682, 0.8629], ["N", 0.9649, 0.3584, 0.9137], ["Si", 0.9432, 0.9277, 0.747], ["N", 0.4927, 0.7683, 0.7776], ["N", 0.0728, 0.9232, 0.8134], ["Si", 0.8557, 0.4981, 0.8487], ["N", 0.0759, 0.1063, 0.666], ["N", 0.0176, 0.5402, 0.8643], ["N", 0.2679, 0.3804, 0.8606], ["N", 0.6501, 0.5315, 0.7084], ["N", 0.353, 0.6808, 0.6224], ["N", 0.4931, 0.4907, 0.9628], ["N", 0.638, 0.2365, 0.7041], ["Si", 0.9406, 0.9812, 0.8959], ["N", 0.1888, 0.8312, 0.6256], ["Si", 0.2386, 0.7419, 0.6983], ["N", 0.5809, 0.4311, 0.7952], ["N", 0.2129, 0.631, 0.9111], ["N", 0.3702, 0.9319, 0.8157], ["Si", 0.8027, 0.4734, 0.6317], ["N", 0.8462, 0.0529, 0.9099], ["N", 0.4918, 0.8616, 0.9137], ["N", 0.5819, 0.8538, 0.7188], ["N", 0.8477, 0.8025, 0.9075], ["N", 0.6455, 0.1912, 0.9104], ["N", 0.9126, 0.7565, 0.7402], ["N", 0.489, 0.359, 0.6695], ["Al", 0.6696, 0.1936, 0.9501], ["Si", 0.749, 0.1687, 0.6898], ["Si", 0.3545, 0.6013, 0.7876], ["N", 0.8431, 0.1935, 0.9626], ["N", 0.1283, 0.3019, 0.6217], ["Si", 0.325, 0.0042, 0.9487], ["N", 0.7766, 0.1358, 0.7245], ["N", 0.2755, 0.4135, 0.7032], ["N", 0.4378, 0.299, 0.8948], ["N", 0.9313, 0.779, 0.6799], ["Si", 0.5063, 0.8482, 0.9499], ["N", 0.509, 0.0292, 0.8644], ["Si", 0.6668, 0.9967, 0.6334], ["Al", 0.153, 0.1493, 0.945], ["N", 0.6337, 0.348, 0.6192], ["N", 0.125, 0.091, 0.9062], ["N", 0.0235, 0.1513, 0.8223], ["Si", 0.0508, 0.7187, 0.7386], ["Si", 0.3757, 0.8645, 0.8494], ["Si", 0.6796, 0.8471, 0.7902], ["N", 0.9903, 0.0217, 0.9634], ["Si", 0.4802, 0.3483, 0.6342], ["Si", 0.4604, 0.8278, 0.7451], ["Si", 0.3613, 0.5135, 0.9458], ["Si", 0.8431, 0.0646, 0.8359], ["Si", 0.5442, 0.0242, 0.7978], ["N", 0.8699, 0.473, 0.8128], ["N", 0.8122, 0.1437, 0.6202], ["N", 0.3279, 0.4682, 0.7636], ["Si", 0.8555, 0.6676, 0.9247], ["N", 0.6545, 0.8321, 0.6214], ["N", 0.8083, 0.1769, 0.856], ["N", 0.9304, 0.3038, 0.6776], ["Si", 0.1036, 0.0918, 0.7949], ["N", 0.7587, 0.3287, 0.7607], ["N", 0.4215, 0.5388, 0.8132], ["N", 0.6495, 0.3362, 0.9656], ["Al", 0.0244, 0.7289, 0.6492], ["Si", 0.6193, 0.3422, 0.8962], ["Al", 0.7427, 0.7253, 0.875], ["N", 0.7947, 0.4561, 0.6677], ["Si", 0.6555, 0.1853, 0.8477], ["Al", 0.2925, 0.5424, 0.8406], ["N", 0.1915, 0.8365, 0.7203]]}, "structure_after_r2scan": {"lattice_angstrom": [[9.228, 5.328, 0.0], [-9.228, 5.328, 0.0], [0.0, 0.0, 46.884]], "sites_fractional": [["Si", 0.9916, 0.4908, 0.5855], ["Si", 0.1717, 0.8315, 0.589], ["Si", 0.9966, 0.9968, 0.5773], ["Si", 0.1616, 0.3299, 0.5858], ["Si", 0.3333, 0.6653, 0.5859], ["Si", 0.3322, 0.1677, 0.5848], ["Si", 0.4988, 0.5016, 0.5837], ["Si", 0.6637, 0.8286, 0.5844], ["Si", 0.4998, 0.9964, 0.5856], ["Si", 0.6591, 0.3314, 0.583], ["Si", 0.8379, 0.6623, 0.5872], ["Si", 0.8289, 0.1634, 0.5841], ["C", 0.1632, 0.663, 0.5732], ["C", 0.3326, 0.9991, 0.573], ["C", 0.1646, 0.1648, 0.5711], ["C", 0.329, 0.4969, 0.5717], ["C", 0.4985, 0.8309, 0.5702], ["C", 0.4942, 0.332, 0.57], ["C", 0.6705, 0.6657, 0.5718], ["C", 0.8301, 0.9963, 0.5704], ["C", 0.6633, 0.1646, 0.5711], ["C", 0.8304, 0.4969, 0.5702], ["C", 0.0031, 0.832, 0.5735], ["C", 0.998, 0.3289, 0.5711], ["Si", 0.1665, 0.6663, 0.5321], ["Si", 0.3337, 0.9994, 0.5319], ["Si", 0.167, 0.1671, 0.5301], ["Si", 0.3319, 0.4998, 0.5313], ["Si", 0.4992, 0.8325, 0.5309], ["Si", 0.4991, 0.3331, 0.5304], ["Si", 0.6673, 0.666, 0.5314], ["Si", 0.8318, 0.9992, 0.5299], ["Si", 0.6659, 0.1663, 0.531], ["Si", 0.8325, 0.4994, 0.5309], ["Si", 0.0007, 0.8321, 0.5309], ["Si", 0.9999, 0.3334, 0.531], ["C", 0.1667, 0.5, 0.5175], ["C", 0.3333, 0.8333, 0.5175], ["C", 0.1667, 1.0, 0.5175], ["C", 0.3333, 0.3333, 0.5175], ["C", 0.5, 0.6667, 0.5175], ["C", 0.5, 0.1667, 0.5175], ["C", 0.6667, 0.5, 0.5175], ["C", 0.8333, 0.8333, 0.5175], ["C", 0.6667, 1.0, 0.5175], ["C", 0.8333, 0.3333, 0.5175], ["C", 0.0, 0.6667, 0.5175], ["C", 0.0, 0.1667, 0.5175], ["Si", 0.1667, 0.5, 0.4771], ["Si", 0.3333, 0.8333, 0.4771], ["Si", 0.1667, 1.0, 0.4771], ["Si", 0.3333, 0.3333, 0.4771], ["Si", 0.5, 0.6667, 0.4771], ["Si", 0.5, 0.1667, 0.4771], ["Si", 0.6667, 0.5, 0.4771], ["Si", 0.8333, 0.8333, 0.4771], ["Si", 0.6667, 1.0, 0.4771], ["Si", 0.8333, 0.3333, 0.4771], ["Si", 0.0, 0.6667, 0.4771], ["Si", 0.0, 0.1667, 0.4771], ["C", 0.1667, 0.6667, 0.4637], ["C", 0.3333, 0.0, 0.4637], ["C", 0.1667, 0.1667, 0.4637], ["C", 0.3333, 0.5, 0.4637], ["C", 0.5, 0.8333, 0.4637], ["C", 0.5, 0.3333, 0.4637], ["C", 0.6667, 0.6667, 0.4637], ["C", 0.8333, 0.0, 0.4637], ["C", 0.6667, 0.1667, 0.4637], ["C", 0.8333, 0.5, 0.4637], ["C", 0.0, 0.8333, 0.4637], ["C", 0.0, 0.3333, 0.4637], ["Si", 0.1667, 0.6667, 0.4234], ["Si", 0.3333, 0.0, 0.4234], ["Si", 0.1667, 0.1667, 0.4234], ["Si", 0.3333, 0.5, 0.4234], ["Si", 0.5, 0.8333, 0.4234], ["Si", 0.5, 0.3333, 0.4234], ["Si", 0.6667, 0.6667, 0.4234], ["Si", 0.8333, 0.0, 0.4234], ["Si", 0.6667, 0.1667, 0.4234], ["Si", 0.8333, 0.5, 0.4234], ["Si", 0.0, 0.8333, 0.4234], ["Si", 0.0, 0.3333, 0.4234], ["C", 1.0, 0.5, 0.4101], ["C", 0.1667, 0.8333, 0.4101], ["C", 0.0, 0.0, 0.4101], ["C", 0.1667, 0.3333, 0.4101], ["C", 0.3333, 0.6667, 0.4101], ["C", 0.3333, 0.1667, 0.4101], ["C", 0.5, 0.5, 0.4101], ["C", 0.6667, 0.8333, 0.4101], ["C", 0.5, 1.0, 0.4101], ["C", 0.6667, 0.3333, 0.4101], ["C", 0.8333, 0.6667, 0.4101], ["C", 0.8333, 0.1667, 0.4101], ["Si", 1.0, 0.5, 0.3697], ["Si", 0.1667, 0.8333, 0.3697], ["Si", 0.0, 0.0, 0.3697], ["Si", 0.1667, 0.3333, 0.3697], ["Si", 0.3333, 0.6667, 0.3697], ["Si", 0.3333, 0.1667, 0.3697], ["Si", 0.5, 0.5, 0.3697], ["Si", 0.6667, 0.8333, 0.3697], ["Si", 0.5, 1.0, 0.3697], ["Si", 0.6667, 0.3333, 0.3697], ["Si", 0.8333, 0.6667, 0.3697], ["Si", 0.8333, 0.1667, 0.3697], ["C", 0.1667, 0.6667, 0.3562], ["C", 0.3333, 0.0, 0.3562], ["C", 0.1667, 0.1667, 0.3562], ["C", 0.3333, 0.5, 0.3562], ["C", 0.5, 0.8333, 0.3562], ["C", 0.5, 0.3333, 0.3562], ["C", 0.6667, 0.6667, 0.3562], ["C", 0.8333, 0.0, 0.3562], ["C", 0.6667, 0.1667, 0.3562], ["C", 0.8333, 0.5, 0.3562], ["C", 0.0, 0.8333, 0.3562], ["C", 0.0, 0.3333, 0.3562], ["H", 0.1667, 0.6667, 0.3334], ["H", 0.3333, 0.0, 0.3334], ["H", 0.1667, 0.1667, 0.3334], ["H", 0.3333, 0.5, 0.3334], ["H", 0.5, 0.8333, 0.3334], ["H", 0.5, 0.3333, 0.3334], ["H", 0.6667, 0.6667, 0.3334], ["H", 0.8333, 0.0, 0.3334], ["H", 0.6667, 0.1667, 0.3334], ["H", 0.8333, 0.5, 0.3334], ["H", 0.0, 0.8333, 0.3334], ["H", 0.0, 0.3333, 0.3334], ["Si", 0.0052, 0.5041, 0.9998], ["Si", 0.1716, 0.8356, 0.999], ["Si", 0.0003, 0.0035, 0.999], ["Si", 0.1707, 0.3352, 0.999], ["Si", 0.3377, 0.6679, 0.9999], ["Si", 0.3322, 0.166, 0.9992], ["Si", 0.5007, 0.4994, 0.0004], ["Si", 0.6685, 0.8388, 0.9998], ["Si", 0.4997, 0.0019, 0.0014], ["Si", 0.6658, 0.3359, 0.0018], ["Si", 0.835, 0.6676, 0.9975], ["Si", 0.8379, 0.1716, 0.0008], ["C", 0.171, 0.6697, 0.0132], ["C", 0.3347, 0.0022, 0.0138], ["C", 0.1687, 0.1697, 0.013], ["C", 0.3345, 0.5007, 0.0129], ["C", 0.5003, 0.8351, 0.0138], ["C", 0.4982, 0.3335, 0.0142], ["C", 0.6687, 0.6693, 0.0123], ["C", 0.8344, 0.0027, 0.0139], ["C", 0.6684, 0.1681, 0.0135], ["C", 0.8367, 0.503, 0.0132], ["C", 0.0021, 0.8346, 0.0114], ["C", 0.0048, 0.3362, 0.0133], ["Si", 0.1675, 0.6675, 0.0535], ["Si", 0.3333, 0.0003, 0.0538], ["Si", 0.1671, 0.1676, 0.0534], ["Si", 0.3331, 0.4995, 0.0536], ["Si", 0.4996, 0.8334, 0.0539], ["Si", 0.499, 0.3331, 0.0539], ["Si", 0.6676, 0.6672, 0.0531], ["Si", 0.8335, 0.0002, 0.0537], ["Si", 0.6669, 0.1665, 0.054], ["Si", 0.8343, 0.5012, 0.0534], ["Si", 1.0, 0.8329, 0.0527], ["Si", 0.0012, 0.3334, 0.0537], ["C", 0.1667, 0.5, 0.067], ["C", 0.3333, 0.8333, 0.067], ["C", 0.1667, 1.0, 0.067], ["C", 0.3333, 0.3333, 0.067], ["C", 0.5, 0.6667, 0.067], ["C", 0.5, 0.1667, 0.067], ["C", 0.6667, 0.5, 0.067], ["C", 0.8333, 0.8333, 0.067], ["C", 0.6667, 1.0, 0.067], ["C", 0.8333, 0.3333, 0.067], ["C", 0.0, 0.6667, 0.067], ["C", 0.0, 0.1667, 0.067], ["Si", 0.1667, 0.5, 0.1074], ["Si", 0.3333, 0.8333, 0.1074], ["Si", 0.1667, 1.0, 0.1074], ["Si", 0.3333, 0.3333, 0.1074], ["Si", 0.5, 0.6667, 0.1074], ["Si", 0.5, 0.1667, 0.1074], ["Si", 0.6667, 0.5, 0.1074], ["Si", 0.8333, 0.8333, 0.1074], ["Si", 0.6667, 1.0, 0.1074], ["Si", 0.8333, 0.3333, 0.1074], ["Si", 0.0, 0.6667, 0.1074], ["Si", 0.0, 0.1667, 0.1074], ["C", 0.1667, 0.6667, 0.1209], ["C", 0.3333, 0.0, 0.1209], ["C", 0.1667, 0.1667, 0.1209], ["C", 0.3333, 0.5, 0.1209], ["C", 0.5, 0.8333, 0.1209], ["C", 0.5, 0.3333, 0.1209], ["C", 0.6667, 0.6667, 0.1209], ["C", 0.8333, 0.0, 0.1209], ["C", 0.6667, 0.1667, 0.1209], ["C", 0.8333, 0.5, 0.1209], ["C", 0.0, 0.8333, 0.1209], ["C", 0.0, 0.3333, 0.1209], ["Si", 0.1667, 0.6667, 0.1611], ["Si", 0.3333, 0.0, 0.1611], ["Si", 0.1667, 0.1667, 0.1611], ["Si", 0.3333, 0.5, 0.1611], ["Si", 0.5, 0.8333, 0.1611], ["Si", 0.5, 0.3333, 0.1611], ["Si", 0.6667, 0.6667, 0.1611], ["Si", 0.8333, 0.0, 0.1611], ["Si", 0.6667, 0.1667, 0.1611], ["Si", 0.8333, 0.5, 0.1611], ["Si", 0.0, 0.8333, 0.1611], ["Si", 0.0, 0.3333, 0.1611], ["C", 1.0, 0.5, 0.1744], ["C", 0.1667, 0.8333, 0.1744], ["C", 0.0, 0.0, 0.1744], ["C", 0.1667, 0.3333, 0.1744], ["C", 0.3333, 0.6667, 0.1744], ["C", 0.3333, 0.1667, 0.1744], ["C", 0.5, 0.5, 0.1744], ["C", 0.6667, 0.8333, 0.1744], ["C", 0.5, 1.0, 0.1744], ["C", 0.6667, 0.3333, 0.1744], ["C", 0.8333, 0.6667, 0.1744], ["C", 0.8333, 0.1667, 0.1744], ["Si", 1.0, 0.5, 0.2148], ["Si", 0.1667, 0.8333, 0.2148], ["Si", 0.0, 0.0, 0.2148], ["Si", 0.1667, 0.3333, 0.2148], ["Si", 0.3333, 0.6667, 0.2148], ["Si", 0.3333, 0.1667, 0.2148], ["Si", 0.5, 0.5, 0.2148], ["Si", 0.6667, 0.8333, 0.2148], ["Si", 0.5, 1.0, 0.2148], ["Si", 0.6667, 0.3333, 0.2148], ["Si", 0.8333, 0.6667, 0.2148], ["Si", 0.8333, 0.1667, 0.2148], ["C", 0.1667, 0.6667, 0.2283], ["C", 0.3333, 0.0, 0.2283], ["C", 0.1667, 0.1667, 0.2283], ["C", 0.3333, 0.5, 0.2283], ["C", 0.5, 0.8333, 0.2283], ["C", 0.5, 0.3333, 0.2283], ["C", 0.6667, 0.6667, 0.2283], ["C", 0.8333, 0.0, 0.2283], ["C", 0.6667, 0.1667, 0.2283], ["C", 0.8333, 0.5, 0.2283], ["C", 0.0, 0.8333, 0.2283], ["C", 0.0, 0.3333, 0.2283], ["H", 0.1667, 0.6667, 0.2511], ["H", 0.3333, 0.0, 0.2511], ["H", 0.1667, 0.1667, 0.2511], ["H", 0.3333, 0.5, 0.2511], ["H", 0.5, 0.8333, 0.2511], ["H", 0.5, 0.3333, 0.2511], ["H", 0.6667, 0.6667, 0.2511], ["H", 0.8333, 0.0, 0.2511], ["H", 0.6667, 0.1667, 0.2511], ["H", 0.8333, 0.5, 0.2511], ["H", 0.0, 0.8333, 0.2511], ["H", 0.0, 0.3333, 0.2511], ["N", 0.5378, 0.0158, 0.7599], ["Al", 0.6095, 0.5708, 0.8231], ["Si", 0.0514, 0.5151, 0.8994], ["N", 0.3115, 0.1406, 0.9627], ["Al", 0.8337, 0.0089, 0.9479], ["Si", 0.647, 0.4763, 0.9513], ["Si", 0.4065, 0.3903, 0.7902], ["N", 0.1083, 0.6287, 0.6737], ["N", 0.3898, 0.7111, 0.8612], ["N", 0.9261, 0.9968, 0.7135], ["N", 0.0308, 0.5057, 0.9637], ["N", 0.1981, 0.8391, 0.9623], ["Si", 0.639, 0.3831, 0.6889], ["N", 0.7566, 0.7521, 0.8105], ["N", 0.8715, 0.9212, 0.858], ["N", 0.4991, 0.5107, 0.6206], ["Al", 0.0735, 0.2813, 0.7038], ["N", 0.9223, 0.5415, 0.7173], ["Si", 0.3858, 0.6876, 0.8976], ["N", 0.0995, 0.0566, 0.7615], ["Si", 0.2358, 0.9614, 0.8327], ["Si", 0.0063, 0.3492, 0.949], ["Si", 0.0492, 0.5528, 0.799], ["Si", 0.9556, 0.482, 0.6844], ["N", 0.7058, 0.3519, 0.8631], ["N", 0.7043, 0.492, 0.9165], ["Al", 0.9675, 0.2989, 0.6373], ["Si", 0.1865, 0.191, 0.6382], ["Si", 0.5035, 0.0161, 0.9008], ["Si", 0.7033, 0.3569, 0.7938], ["Si", 0.9375, 0.4395, 0.7455], ["N", 0.9506, 0.4473, 0.6209], ["N", 0.2063, 0.5682, 0.8085], ["N", 0.3491, 0.0162, 0.9121], ["N", 0.0087, 0.6576, 0.9109], ["N", 0.6936, 0.9777, 0.8121], ["Si", 0.2115, 0.2254, 0.8397], ["Si", 0.5082, 0.666, 0.6349], ["N", 0.6821, 0.005, 0.6703], ["N", 0.6289, 0.1934, 0.8124], ["N", 0.0365, 0.5978, 0.766], ["N", 0.526, 0.6757, 0.6709], ["Si", 0.7656, 0.9719, 0.7289], ["Si", 0.6598, 0.1737, 0.7398], ["N", 0.6639, 0.8666, 0.9636], ["N", 0.3843, 0.8354, 0.6747], ["N", 0.8718, 0.6504, 0.6225], ["N", 0.3644, 0.6705, 0.962], ["N", 0.2601, 0.1037, 0.8549], ["Si", 0.8318, 0.6501, 0.7101], ["N", 0.5053, 0.9807, 0.6225], ["N", 0.0607, 0.3898, 0.7347], ["Si", 0.2537, 0.4874, 0.7333], ["Si", 0.5417, 0.8337, 0.6842], ["Al", 0.1536, 0.6741, 0.9433], ["N", 0.2107, 0.8352, 0.8588], ["Si", 0.0548, 0.7115, 0.8737], ["Si", 0.3494, 0.8301, 0.6379], ["N", 0.8978, 0.6815, 0.8539], ["Si", 0.9135, 0.8256, 0.8302], ["Si", 0.9837, 0.9478, 0.6844], ["Al", 0.4714, 0.499, 0.6905], ["N", 0.1794, 0.3476, 0.9579], ["Si", 0.291, 0.1193, 0.8915], ["N", 0.418, 0.549, 0.9102], ["Si", 0.4349, 0.4457, 0.8819], ["N", 0.3341, 0.2038, 0.6214], ["N", 0.281, 0.2306, 0.8053], ["N", 0.8088, 0.6374, 0.9609], ["N", 0.3185, 0.6758, 0.7285], ["Al", 0.8332, 0.1895, 0.8954], ["N", 0.7919, 0.9139, 0.7607], ["N", 0.4965, 0.0027, 0.9623], ["N", 0.5873, 0.5641, 0.8629], ["N", 0.9711, 0.3515, 0.9137], ["Si", 0.9515, 0.9277, 0.7477], ["N", 0.5019, 0.7642, 0.7779], ["N", 0.0805, 0.9179, 0.8139], ["Si", 0.8616, 0.4927, 0.8487], ["N", 0.0873, 0.0906, 0.6646], ["N", 0.0231, 0.5355, 0.8646], ["N", 0.2751, 0.3771, 0.8608], ["N", 0.6523, 0.5281, 0.7086], ["N", 0.3565, 0.6793, 0.6227], ["N", 0.4953, 0.4872, 0.963], ["N", 0.6417, 0.2342, 0.7046], ["Si", 0.9455, 0.9755, 0.8963], ["N", 0.1935, 0.8313, 0.626], ["Si", 0.2439, 0.7406, 0.699], ["N", 0.5872, 0.4266, 0.7955], ["N", 0.2195, 0.6252, 0.9111], ["N", 0.3771, 0.9277, 0.8162], ["Si", 0.8104, 0.4724, 0.632], ["N", 0.8499, 0.0457, 0.9104], ["N", 0.4952, 0.8577, 0.9141], ["N", 0.5914, 0.8527, 0.7191], ["N", 0.8571, 0.7964, 0.9073], ["N", 0.6516, 0.187, 0.9107], ["N", 0.9159, 0.7552, 0.7404], ["N", 0.4922, 0.357, 0.6694], ["Al", 0.6712, 0.1895, 0.9504], ["Si", 0.7516, 0.166, 0.6902], ["Si", 0.3616, 0.5976, 0.7878], ["N", 0.8455, 0.1925, 0.9628], ["N", 0.1327, 0.298, 0.6228], ["Si", 0.3286, 0.0021, 0.9489], ["N", 0.7835, 0.1355, 0.7247], ["N", 0.2747, 0.406, 0.7036], ["N", 0.4446, 0.2954, 0.8952], ["N", 0.9319, 0.7739, 0.6804], ["Si", 0.5075, 0.8435, 0.9502], ["N", 0.5174, 0.0246, 0.8648], ["Si", 0.6702, 0.9943, 0.6336], ["Al", 0.1561, 0.1472, 0.9451], ["N", 0.6424, 0.35, 0.6191], ["N", 0.13, 0.0872, 0.9065], ["N", 0.0303, 0.1442, 0.8228], ["Si", 0.0558, 0.719, 0.7391], ["Si", 0.3833, 0.8605, 0.8497], ["Si", 0.6882, 0.8442, 0.7904], ["N", 0.9931, 0.0216, 0.9637], ["Si", 0.4961, 0.3558, 0.6341], ["Si", 0.47, 0.825, 0.7456], ["Si", 0.3647, 0.5126, 0.946], ["Si", 0.8504, 0.0601, 0.8362], ["Si", 0.5516, 0.0197, 0.7982], ["N", 0.8762, 0.4684, 0.8131], ["N", 0.8172, 0.1396, 0.6201], ["N", 0.3359, 0.4649, 0.7637], ["Si", 0.8602, 0.6613, 0.9251], ["N", 0.6573, 0.8304, 0.6213], ["N", 0.8162, 0.1728, 0.8564], ["N", 0.9347, 0.3009, 0.6782], ["Si", 0.1123, 0.0871, 0.7954], ["N", 0.7642, 0.3259, 0.7611], ["N", 0.4286, 0.5343, 0.8133], ["N", 0.6496, 0.3313, 0.9657], ["Al", 0.0301, 0.7287, 0.65], ["Si", 0.6253, 0.3369, 0.8962], ["Al", 0.7517, 0.7193, 0.875], ["N", 0.7979, 0.4516, 0.6679], ["Si", 0.6631, 0.1804, 0.8479], ["Al", 0.3004, 0.5385, 0.8406], ["N", 0.1957, 0.8345, 0.7205]]}, "definitions": "The barrier for holes is the channel's valence edge less the insulator's, and that for electrons is the insulator's conduction edge less the channel's. By our own rule, the glass's valence edge passes over one filled level for every 20 anions, which in oxides usually puts it 0.2 to 0.7 eV under the highest, and with nitrogen can put it further. Its conduction edge passes over up to as many empty levels that are spread over fewer than ten atoms.", "run_times": ["r²SCAN and HSE06 on the channel's crystal (8 atoms): 8 s on 16 vCPUs (Intel Xeon).", "melt, quench and vibrations of the glass with PET-MAD, 6 runs (136 atoms): 3,605 to 3,691 s each on 4 vCPUs (AMD EPYC).", "r²SCAN relaxation of the glass in the DFT code, 5 runs (136 atoms): 85 to 642 s each on 16 vCPUs (AMD EPYC, Intel Xeon).", "levels of the glass in the DFT code, once with HSE06 and twice with dielectric-dependent PBE0, 5 runs (136 atoms): 170 to 253 s each on 16 vCPUs (AMD EPYC).", "r²SCAN relaxation of the glass in the DFT code, with no result: 170 s on 16 vCPUs (AMD EPYC).", "melt and quench of the insulator on the channel with PET-MAD, 10 runs (312 atoms): 1,284 to 2,610 s each on 16 vCPUs (AMD EPYC).", "r²SCAN relaxation of the stack in the DFT code, 10 runs (408 atoms): 209 to 476 s each on 16 vCPUs (AMD EPYC, Intel Xeon)."]}